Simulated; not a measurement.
{"formula": "La4IrPd", "space_group": "P2_1/m", "property": "Mössbauer parameters", "of": {"nucleus": "193Ir"}, "method": {"name": "r²SCAN", "program": "dft", "known_error": "These runs use's own PAW data, which differ from the ground state's."}, "notes": ["Spin–orbit coupling is left out, which can move the gradients at and beside Ir. In our tests it moved some heavy elements' by next to nothing, and Bi's in Bi₂Se₃ by over half."], "structure": {"cell": {"a": 6.607, "b": 7.081, "c": 8.05, "beta": 107.97}, "sites": [["La", "2e", 0.0593, 0.25, 0.3954], ["La", "2e", 0.0622, 0.25, 0.8836], ["La", "4f", 0.4949, 0.0022, 0.2607], ["Ir", "2e", 0.7459, 0.25, 0.5617], ["Pd", "2e", 0.7297, 0.25, 0.0573]], "relaxed_in": "r²SCAN", "starting_structure": "a calculated one from the Alexandria database"}, "values": {"sites": {"Ir": {"isomer_shift_mm_per_s": 2.92, "quadrupole_splitting_mm_per_s": -4.79, "Vzz_1e21_V_per_m2": -29.2, "asymmetry": 0.63, "Vzz_axis": "along b"}}}, "ground_state": {"method": "r²SCAN", "program": "dft", "energy_above_hull_meV_per_atom": 35, "magnetic_order": "none"}, "notes_on_the_results": {"notes": ["The parameters are for atoms at rest. Velocities are for the γ ray of 73 keV. The splitting has the sign of eQVzz, for the ground level's tabulated quadrupole moment Q of +751 mb (Stone, IAEA, INDC(NDS)-0833, 2021).", "By Löwdin's projections in the DFT code, Ir's d orbitals hold 8.03 electrons, and dxy + dx²−y² − (dxz + dyz)/2 − dz² is −0.03, with z along the axis of Vzz. These counts move charge from anions to cations, so they compare only between sites with like neighbours, and to about 0.03 electron. A positive imbalance makes Vzz more positive, but uneven p orbitals, which aren't counted, often outweigh it.", "The isomer shift is against Ir metal, from the density at the nucleus by a straight line that is fitted to the measured shifts of 7 sites. So few sites make the known error itself unsure, and five of them are complex ions, which we calculated in salts of our own choice."]}, "run_times": {"this_property": ["r²SCAN single point with electric field gradients (12 atoms, 540 k-points): 7.8 min on 4 vCPUs (Intel Xeon).", "r²SCAN single point with electric field gradients on a coarser k-mesh as a check (12 atoms, 252 k-points): 61 s on 4 vCPUs (Intel Xeon).", "r²SCAN single point (12 atoms, 252 k-points): 23 s on 16 vCPUs (AMD EPYC).", "Together these used 41 vCPU-minutes."]}}